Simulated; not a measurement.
{"pair": "B–Zn", "atomic_numbers": [5, 30], "series": ["Short-range repulsion between B and another atom", "Short-range repulsion between Zn and another atom"], "about": "The energy of two neutral atoms as they're pushed together, over that of the separate atoms in the same method. It sets how an ion scatters and slows in plasma etching, sputtering and implantation. Each value is that of the lowest electronic state found with the nuclei at rest. A real collision can be too fast to stay in that state, and can eject electrons, and in a solid the neighbours change the last few eV.", "method": "All-electron calculations in PySCF, spin-unrestricted, with scalar relativity (spin-free X2C), Gaussian nuclei, density fitting and no spin–orbit coupling. The basis is Dyall's uncontracted all-electron triple-zeta one, to which we added even-tempered diffuse functions, and d and f functions in its gaps. It has no counterpoise correction. Of the functionals, r²SCAN is the main one, and only ωB97M-V has a term for dispersion.", "search": "At each distance r²SCAN searched the spins and the numbers of filled σ, π, δ and φ orbitals, in the like double-zeta basis, with real orbitals and the symmetry C2v. It moved one electron at a time, tried the neighbouring distances' configurations and orbitals, and tried opposite spins on the two atoms. The other methods ranked up to twelve of its configurations within 2 eV of its lowest, in that basis. Its own lowest few and each of theirs were then run in the triple-zeta basis, where each method gives its lowest. They all start from r²SCAN's orbitals, so they can miss a state that it puts higher or lacks, as where Hartree–Fock would part the two spins further, or slide into another of the same symmetry. No solution's stability was tested, so one may be a saddle point, and too high. For each free atom, up to eight within 2 eV were run in every method. A d-block atom was also run from every high-spin filling of its s and d orbitals, and of their hybrids. Under about 100 eV, Hartree–Fock then made a like search of its own for the pair, and gives the lower of its two results. MP2 and CCSD(T) weren't run on that search's states.", "correlated_methods": "CCSD(T) is unrestricted MP2 in the triple-zeta basis, plus the difference between CCSD(T) and MP2 in the double-zeta one, without its highest empty orbitals. For the pair it's the lowest over the configurations that are lowest in r²SCAN, ωB97M-V or MP2. A run with an amplitude over 0.6 has broken down, and isn't counted, for the pair or for an atom. CCSD(T) also needs the same Hartree–Fock determinant in both bases. So under 100 eV it isn't given where a jump in the difference between their MP2 correlation energies suggests otherwise, as at about 0.2% of points. MP2 and CCSD(T) correlate all 35 electrons.", "formulas": "ZBL, Kr–C and Molière aren't calculations of this pair. They're the general screened Coulomb formulas that simulators of sputtering and implantation use, with the last two on Firsov's screening length, as in SDTrimSP's manual (Mutzke et al., report IPP 2019-02).", "numerical_checks": "A sample of 89 pairs was searched again, about twice as widely. Atoms with open d shells are the hardest to search, and there is one such atom in 39 of those pairs, and two in 14. Of the sample's 1845 distances, the second search was over 0.05 eV lower at 5 (at worst by 0.08 eV, for Mg–La at 2.2 Å, or 4% of its energy of 2.11 eV), and the first at 4 (at worst by 0.12 eV, for Br–Zr at 2 Å, or 7.1% of its energy of -1.67 eV). At 24 test geometries of 12 pairs, a much finer grid, exact integrals on the same density, and dropping fewer nearly dependent functions each moved r²SCAN's repulsion by at most 0.004 eV, and at most 0.7%.", "lab_check": "This sort of pair hasn't been checked against measurements, which we have only for pairs of noble gases. Pairs of noble gases missed our check against 26 curves of 14 pairs, which were fitted to the scattering of fast beams between 1954 and 1974, and mostly come from one review (Leonas, Sov. Phys. Usp. 15, 266 (1973)). At the middles of those curves, from 0.4 to 78 eV, r²SCAN's closest approach is off by a mean 5.4% (the mark was 5%, the signed mean is +3.7% and the worst 13%), CCSD(T)'s by 5.4% and the ZBL formula's by 9.7%. In its changes between pairs, of a mean 0.61 Å, r²SCAN is off by 21% (the mark was a third), with the right sign in 219 of the 222 over 0.1 Å.", "free_atoms_in_r²SCAN": {"B": {"spin": 1, "highest_filled_level_eV": -4.58}, "Zn": {"spin": 0, "highest_filled_level_eV": -6.22}}, "energies_eV": [{"distance_Å": 0.1, "r²SCAN": 10546.2, "LDA": 10542.0, "PBE0": 10545.9, "ωB97M-V": 10547.6, "Hartree–Fock": 10547.1, "MP2": 10547.3, "CCSD(T)": 10546.6, "ZBL": 10578.2, "Kr–C": 10756.2, "Molière": 10273.0}, {"distance_Å": 0.125, "r²SCAN": 7328.4, "LDA": 7323.8, "PBE0": 7328.1, "ωB97M-V": 7329.9, "Hartree–Fock": 7329.6, "MP2": 7330.0, "CCSD(T)": 7329.2, "ZBL": 7350.6, "Kr–C": 7473.6, "Molière": 7151.3}, {"distance_Å": 0.15, "r²SCAN": 5313.5, "LDA": 5309.3, "PBE0": 5313.4, "ωB97M-V": 5314.9, "Hartree–Fock": 5314.2, "MP2": 5315.0, "CCSD(T)": 5314.2, "ZBL": 5361.4, "Kr–C": 5459.9, "Molière": 5232.1}, {"distance_Å": 0.2, "r²SCAN": 3018.4, "LDA": 3015.3, "PBE0": 3018.4, "ωB97M-V": 3019.4, "Hartree–Fock": 3017.6, "MP2": 3019.2, "CCSD(T)": 3018.2, "ZBL": 3132.2, "Kr–C": 3216.4, "Molière": 3096.8}, {"distance_Å": 0.25, "r²SCAN": 1856.7, "LDA": 1854.0, "PBE0": 1856.8, "ωB97M-V": 1857.7, "Hartree–Fock": 1855.4, "MP2": 1857.3, "CCSD(T)": 1856.3, "ZBL": 1984.5, "Kr–C": 2064.3, "Molière": 2008.8}, {"distance_Å": 0.3, "r²SCAN": 1222.9, "LDA": 1220.2, "PBE0": 1223.0, "ωB97M-V": 1223.9, "Hartree–Fock": 1221.8, "MP2": 1223.6, "CCSD(T)": 1222.8, "ZBL": 1327.2, "Kr–C": 1400.6, "Molière": 1387.6}, {"distance_Å": 0.35, "r²SCAN": 851.8, "LDA": 848.9, "PBE0": 852.0, "ωB97M-V": 852.9, "Hartree–Fock": 851.6, "MP2": 853.0, "CCSD(T)": 852.3, "ZBL": 923.5, "Kr–C": 988.0, "Molière": 1003.0}, {"distance_Å": 0.4, "r²SCAN": 615.4, "LDA": 612.5, "PBE0": 615.8, "ωB97M-V": 616.8, "Hartree–Fock": 616.7, "MP2": 617.3, "CCSD(T)": 616.8, "ZBL": 662.8, "Kr–C": 717.6, "Molière": 749.7}, {"distance_Å": 0.45, "r²SCAN": 451.3, "LDA": 448.4, "PBE0": 451.9, "ωB97M-V": 452.7, "Hartree–Fock": 453.8, "MP2": 453.3, "CCSD(T)": 453.2, "ZBL": 487.7, "Kr–C": 533.2, "Molière": 574.8}, {"distance_Å": 0.5, "r²SCAN": 331.8, "LDA": 329.1, "PBE0": 332.3, "ωB97M-V": 332.9, "Hartree–Fock": 334.2, "MP2": 333.3, "CCSD(T)": 333.5, "ZBL": 366.3, "Kr–C": 403.7, "Molière": 449.2}, {"distance_Å": 0.6, "r²SCAN": 179.8, "LDA": 178.2, "PBE0": 180.2, "ωB97M-V": 180.8, "Hartree–Fock": 180.7, "MP2": 180.6, "CCSD(T)": 180.7, "ZBL": 217.2, "Kr–C": 242.0, "Molière": 286.1}, {"distance_Å": 0.7, "r²SCAN": 102.1, "LDA": 100.9, "PBE0": 102.5, "ωB97M-V": 103.0, "Hartree–Fock": 102.8, "MP2": 102.7, "CCSD(T)": 102.9, "ZBL": 135.5, "Kr–C": 152.1, "Molière": 189.2}, {"distance_Å": 0.8, "r²SCAN": 61.38, "LDA": 60.49, "PBE0": 61.91, "ωB97M-V": 62.29, "Hartree–Fock": 62.43, "MP2": 61.93, "CCSD(T)": 62.28, "ZBL": 87.81, "Kr–C": 99.15, "Molière": 128.4}, {"distance_Å": 0.9, "r²SCAN": 38.67, "LDA": 37.93, "PBE0": 39.23, "ωB97M-V": 39.58, "Hartree–Fock": 40.03, "MP2": 39.19, "CCSD(T)": 39.64, "ZBL": 58.61, "Kr–C": 66.57, "Molière": 88.71}, {"distance_Å": 1.0, "r²SCAN": 24.97, "LDA": 24.33, "PBE0": 25.55, "ωB97M-V": 25.91, "Hartree–Fock": 26.61, "MP2": 25.48, "CCSD(T)": 26.0, "ZBL": 40.05, "Kr–C": 45.76, "Molière": 62.12}, {"distance_Å": 1.1, "r²SCAN": 16.16, "LDA": 15.61, "PBE0": 16.76, "ωB97M-V": 17.14, "Hartree–Fock": 17.99, "MP2": 16.67, "CCSD(T)": 17.26, "ZBL": 27.9, "Kr–C": 32.05, "Molière": 43.96}, {"distance_Å": 1.2, "r²SCAN": 10.3, "LDA": 9.825, "PBE0": 10.9, "ωB97M-V": 11.31, "Hartree–Fock": 12.18, "MP2": 10.83, "CCSD(T)": 11.43, "ZBL": 19.76, "Kr–C": 22.8, "Molière": 31.38}, {"distance_Å": 1.3, "r²SCAN": 6.373, "LDA": 5.975, "PBE0": 6.947, "ωB97M-V": 7.398, "Hartree–Fock": 8.184, "MP2": 6.914, "CCSD(T)": 7.505, "ZBL": 14.2, "Kr–C": 16.41, "Molière": 22.56}, {"distance_Å": 1.4, "r²SCAN": 3.769, "LDA": 3.451, "PBE0": 4.314, "ωB97M-V": 4.797, "Hartree–Fock": 5.431, "MP2": 4.336, "CCSD(T)": 4.887, "ZBL": 10.33, "Kr–C": 11.94, "Molière": 16.31}, {"distance_Å": 1.5, "r²SCAN": 2.092, "LDA": 1.782, "PBE0": 2.604, "ωB97M-V": 3.082, "Hartree–Fock": 3.568, "MP2": 2.693, "CCSD(T)": 3.183, "ZBL": 7.61, "Kr–C": 8.756, "Molière": 11.86}, {"distance_Å": 1.6, "r²SCAN": 1.065, "LDA": 0.571, "PBE0": 1.522, "ωB97M-V": 1.779, "Hartree–Fock": 2.345, "MP2": 1.707, "CCSD(T)": 1.872, "ZBL": 5.666, "Kr–C": 6.466, "Molière": 8.657}, {"distance_Å": 1.8, "r²SCAN": -0.195, "LDA": -0.656, "PBE0": 0.097, "ωB97M-V": 0.383, "Hartree–Fock": 0.814, "MP2": 0.625, "CCSD(T)": 0.444, "ZBL": 3.237, "Kr–C": 3.583, "Molière": 4.667}, {"distance_Å": 2.0, "r²SCAN": -0.648, "LDA": -1.029, "PBE0": -0.429, "ωB97M-V": -0.138, "Hartree–Fock": 0.131, "MP2": 0.17, "CCSD(T)": -0.089, "ZBL": 1.916, "Kr–C": 2.019, "Molière": 2.548}], "closest_approach": {"about": "The turning point of a head-on collision with that energy in the centre-of-mass frame, by interpolating each method's energies.", "values": [{"energy_eV": 1, "distance_Å": {"r²SCAN": 1.607, "LDA": 1.559, "PBE0": 1.656, "ωB97M-V": 1.689, "Hartree–Fock": 1.767, "MP2": 1.71, "CCSD(T)": 1.7, "ZBL": 2.266, "Kr–C": 2.251, "Molière": 2.316}, "formulas'_errors_in_%_of_r²SCAN's_distance": {"ZBL": 41.0, "Kr–C": 40.0, "Molière": 44.1}, "of_the_methods_but_Hartree–Fock": {"spread_in_%_of_r²SCAN's_distance": 9.4, "against_ZBL": "all stop the atoms closer together"}}, {"energy_eV": 3, "distance_Å": {"r²SCAN": 1.44, "LDA": 1.423, "PBE0": 1.472, "ωB97M-V": 1.506, "Hartree–Fock": 1.542, "MP2": 1.477, "CCSD(T)": 1.512, "ZBL": 1.828, "Kr–C": 1.861, "Molière": 1.946}, "formulas'_errors_in_%_of_r²SCAN's_distance": {"ZBL": 26.9, "Kr–C": 29.2, "Molière": 35.1}, "of_the_methods_but_Hartree–Fock": {"spread_in_%_of_r²SCAN's_distance": 6.2, "against_ZBL": "all stop the atoms closer together"}}, {"energy_eV": 10, "distance_Å": {"r²SCAN": 1.206, "LDA": 1.196, "PBE0": 1.219, "ωB97M-V": 1.229, "Hartree–Fock": 1.25, "MP2": 1.218, "CCSD(T)": 1.232, "ZBL": 1.411, "Kr–C": 1.457, "Molière": 1.554}, "formulas'_errors_in_%_of_r²SCAN's_distance": {"ZBL": 16.9, "Kr–C": 20.8, "Molière": 28.8}, "of_the_methods_but_Hartree–Fock": {"spread_in_%_of_r²SCAN's_distance": 3.0, "against_ZBL": "all stop the atoms closer together"}}, {"energy_eV": 30, "distance_Å": {"r²SCAN": 0.958, "LDA": 0.952, "PBE0": 0.962, "ωB97M-V": 0.965, "Hartree–Fock": 0.97, "MP2": 0.962, "CCSD(T)": 0.966, "ZBL": 1.08, "Kr–C": 1.119, "Molière": 1.213}, "formulas'_errors_in_%_of_r²SCAN's_distance": {"ZBL": 12.7, "Kr–C": 16.8, "Molière": 26.7}, "of_the_methods_but_Hartree–Fock": {"spread_in_%_of_r²SCAN's_distance": 1.4, "against_ZBL": "all stop the atoms closer together"}}, {"energy_eV": 100, "distance_Å": {"r²SCAN": 0.704, "LDA": 0.702, "PBE0": 0.705, "ωB97M-V": 0.706, "Hartree–Fock": 0.705, "MP2": 0.705, "CCSD(T)": 0.705, "ZBL": 0.769, "Kr–C": 0.798, "Molière": 0.867}, "formulas'_errors_in_%_of_r²SCAN's_distance": {"ZBL": 9.3, "Kr–C": 13.4, "Molière": 23.2}, "of_the_methods_but_Hartree–Fock": {"spread_in_%_of_r²SCAN's_distance": 0.5, "against_ZBL": "all stop the atoms closer together"}}, {"energy_eV": 300, "distance_Å": {"r²SCAN": 0.516, "LDA": 0.515, "PBE0": 0.516, "ωB97M-V": 0.517, "Hartree–Fock": 0.517, "MP2": 0.517, "CCSD(T)": 0.517, "ZBL": 0.537, "Kr–C": 0.557, "Molière": 0.589}, "formulas'_errors_in_%_of_r²SCAN's_distance": {"ZBL": 4.0, "Kr–C": 7.9, "Molière": 14.1}, "of_the_methods_but_Hartree–Fock": {"spread_in_%_of_r²SCAN's_distance": 0.4, "against_ZBL": "all stop the atoms closer together"}}, {"energy_eV": 1000, "distance_Å": {"r²SCAN": 0.3271, "LDA": 0.3267, "PBE0": 0.3271, "ωB97M-V": 0.3272, "Hartree–Fock": 0.327, "MP2": 0.3272, "CCSD(T)": 0.3271, "ZBL": 0.3386, "Kr–C": 0.3482, "Molière": 0.3505}, "formulas'_errors_in_%_of_r²SCAN's_distance": {"ZBL": 3.5, "Kr–C": 6.5, "Molière": 7.2}, "of_the_methods_but_Hartree–Fock": {"spread_in_%_of_r²SCAN's_distance": 0.2, "against_ZBL": "all stop the atoms closer together"}}, {"energy_eV": 3000, "distance_Å": {"r²SCAN": 0.2006, "LDA": 0.2005, "PBE0": 0.2006, "ωB97M-V": 0.2006, "Hartree–Fock": 0.2006, "MP2": 0.2006, "CCSD(T)": 0.2006, "ZBL": 0.2044, "Kr–C": 0.2074, "Molière": 0.2034}, "formulas'_errors_in_%_of_r²SCAN's_distance": {"ZBL": 1.9, "Kr–C": 3.4, "Molière": 1.4}, "of_the_methods_but_Hartree–Fock": {"spread_in_%_of_r²SCAN's_distance": 0.1, "against_ZBL": "all stop the atoms closer together"}}]}, "momentum_transfer_cross_section": {"about": "The classical scattering integral of 1 − cos θ over the impact area, at that energy in the centre-of-mass frame, by our own quadrature. A calculated curve counts only where it's positive, so the pair's attraction is left out. The nuclear stopping is the energy that the moving atom loses to one at rest, integrated over the impact area, and so is that area times half its loss in a head-on collision. It's for the elements' mean masses, and leaves out electronic stopping.", "values": [{"energy_eV": 100, "area_Å²": {"r²SCAN": 1.91, "LDA": 1.89, "PBE0": 1.91, "ωB97M-V": 1.92, "Hartree–Fock": 1.92, "MP2": 1.91, "CCSD(T)": 1.92, "ZBL": 2.32, "Kr–C": 2.5, "Molière": 2.97}, "formulas'_errors_in_%_of_r²SCAN's_area": {"ZBL": 21.8, "Kr–C": 31.2, "Molière": 55.8}, "nuclear_stopping": {"B on Zn": {"energy_in_the_laboratory_eV": 117, "eV_Å²": {"r²SCAN": 54.1, "ZBL": 65.9}}, "Zn on B": {"energy_in_the_laboratory_eV": 705, "eV_Å²": {"r²SCAN": 327.0, "ZBL": 398.0}}}}, {"energy_eV": 300, "area_Å²": {"r²SCAN": 1.05, "LDA": 1.04, "PBE0": 1.05, "ωB97M-V": 1.05, "Hartree–Fock": 1.05, "MP2": 1.05, "CCSD(T)": 1.05, "ZBL": 1.18, "Kr–C": 1.27, "Molière": 1.47}, "formulas'_errors_in_%_of_r²SCAN's_area": {"ZBL": 12.9, "Kr–C": 21.6, "Molière": 40.6}, "nuclear_stopping": {"B on Zn": {"energy_in_the_laboratory_eV": 350, "eV_Å²": {"r²SCAN": 89.1, "ZBL": 101.0}}, "Zn on B": {"energy_in_the_laboratory_eV": 2114, "eV_Å²": {"r²SCAN": 539.0, "ZBL": 609.0}}}}, {"energy_eV": 1000, "area_Å²": {"r²SCAN": 0.471, "LDA": 0.47, "PBE0": 0.471, "ωB97M-V": 0.472, "Hartree–Fock": 0.472, "MP2": 0.472, "CCSD(T)": 0.472, "ZBL": 0.501, "Kr–C": 0.535, "Molière": 0.569}, "formulas'_errors_in_%_of_r²SCAN's_area": {"ZBL": 6.3, "Kr–C": 13.5, "Molière": 20.8}, "nuclear_stopping": {"B on Zn": {"energy_in_the_laboratory_eV": 1165, "eV_Å²": {"r²SCAN": 134.0, "ZBL": 142.0}}, "Zn on B": {"energy_in_the_laboratory_eV": 7048, "eV_Å²": {"r²SCAN": 809.0, "ZBL": 860.0}}}}, {"energy_eV": 3000, "area_Å²": {"r²SCAN": 0.189, "LDA": 0.188, "PBE0": 0.189, "ωB97M-V": 0.189, "Hartree–Fock": 0.188, "MP2": 0.189, "CCSD(T)": 0.189, "ZBL": 0.199, "Kr–C": 0.208, "Molière": 0.206}, "formulas'_errors_in_%_of_r²SCAN's_area": {"ZBL": 5.8, "Kr–C": 10.5, "Molière": 9.3}, "nuclear_stopping": {"B on Zn": {"energy_in_the_laboratory_eV": 3496, "eV_Å²": {"r²SCAN": 161.0, "ZBL": 170.0}}, "Zn on B": {"energy_in_the_laboratory_eV": 21144, "eV_Å²": {"r²SCAN": 971.0, "ZBL": 1030.0}}}}]}, "electronic_states": {"about": "In r²SCAN. The screening is the energy as a share of the bare nuclei's repulsion. The spin is the excess of electrons with one spin over those with the other, or 2S. Where S² is well over S(S + 1), the determinant mixes several spin states, and its spin needn't be the true ground state's. Other methods' spins are given where their lowest configuration's differs. A dipole is positive if the second atom's end is. The next configuration's energy is over the lowest's, and is given only where one that was run lies within 1 eV. It has to differ in its numbers of σ, π, δ or φ electrons, or of doubly filled orbitals.", "values": [{"distance_Å": 0.1, "screening": 0.488, "electrons": "16 σ, 15 π, 4 δ", "spin": 1, "S²": 0.76, "highest_filled_level_eV": -6.96, "dipole_D": -1.05, "starts_tried": 5}, {"distance_Å": 0.125, "screening": 0.424, "electrons": "16 σ, 15 π, 4 δ", "spin": 1, "S²": 0.76, "highest_filled_level_eV": -6.79, "dipole_D": -0.71, "starts_tried": 6}, {"distance_Å": 0.15, "screening": 0.369, "electrons": "16 σ, 15 π, 4 δ", "spin": 1, "S²": 0.76, "highest_filled_level_eV": -6.53, "dipole_D": -0.48, "starts_tried": 6}, {"distance_Å": 0.2, "screening": 0.279, "electrons": "16 σ, 15 π, 4 δ", "spin": 1, "S²": 0.76, "highest_filled_level_eV": -6.15, "dipole_D": -0.49, "starts_tried": 6}, {"distance_Å": 0.25, "screening": 0.215, "electrons": "16 σ, 15 π, 4 δ", "spin": 1, "S²": 0.76, "highest_filled_level_eV": -6.08, "dipole_D": -0.76, "starts_tried": 6}, {"distance_Å": 0.3, "screening": 0.17, "electrons": "16 σ, 15 π, 4 δ", "spin": 1, "S²": 0.76, "highest_filled_level_eV": -6.1, "dipole_D": -1.09, "starts_tried": 6}, {"distance_Å": 0.35, "screening": 0.138, "electrons": "16 σ, 15 π, 4 δ", "spin": 1, "S²": 0.76, "highest_filled_level_eV": -6.13, "dipole_D": -1.43, "starts_tried": 6}, {"distance_Å": 0.4, "screening": 0.114, "electrons": "16 σ, 15 π, 4 δ", "spin": 1, "S²": 0.76, "highest_filled_level_eV": -6.09, "dipole_D": -1.79, "starts_tried": 6}, {"distance_Å": 0.45, "screening": 0.094, "electrons": "16 σ, 15 π, 4 δ", "spin": 1, "S²": 0.76, "highest_filled_level_eV": -5.98, "dipole_D": -1.95, "starts_tried": 8}, {"distance_Å": 0.5, "screening": 0.0768, "electrons": "16 σ, 15 π, 4 δ", "spin": 1, "S²": 0.76, "highest_filled_level_eV": -5.66, "dipole_D": -1.24, "spin_in_other_methods": {"Hartree–Fock": 3}, "next_configuration_eV": 0.33, "starts_tried": 11}, {"distance_Å": 0.6, "screening": 0.05, "electrons": "17 σ, 14 π, 4 δ", "spin": 3, "S²": 3.75, "highest_filled_level_eV": -6.18, "dipole_D": 0.22, "starts_tried": 11}, {"distance_Å": 0.7, "screening": 0.0331, "electrons": "17 σ, 14 π, 4 δ", "spin": 3, "S²": 3.75, "highest_filled_level_eV": -6.21, "dipole_D": 0.36, "starts_tried": 11}, {"distance_Å": 0.8, "screening": 0.0227, "electrons": "17 σ, 14 π, 4 δ", "spin": 3, "S²": 3.75, "highest_filled_level_eV": -6.16, "dipole_D": 0.47, "starts_tried": 11}, {"distance_Å": 0.9, "screening": 0.0161, "electrons": "17 σ, 14 π, 4 δ", "spin": 3, "S²": 3.75, "highest_filled_level_eV": -6.1, "dipole_D": 0.61, "starts_tried": 11}, {"distance_Å": 1.0, "screening": 0.0116, "electrons": "17 σ, 14 π, 4 δ", "spin": 3, "S²": 3.76, "highest_filled_level_eV": -5.97, "dipole_D": 0.8, "starts_tried": 11}, {"distance_Å": 1.1, "screening": 0.00823, "electrons": "17 σ, 14 π, 4 δ", "spin": 3, "S²": 3.76, "highest_filled_level_eV": -5.8, "dipole_D": 1.02, "starts_tried": 11}, {"distance_Å": 1.2, "screening": 0.00572, "electrons": "17 σ, 14 π, 4 δ", "spin": 3, "S²": 3.76, "highest_filled_level_eV": -5.61, "dipole_D": 1.27, "starts_tried": 12}, {"distance_Å": 1.3, "screening": 0.00384, "electrons": "17 σ, 14 π, 4 δ", "spin": 3, "S²": 3.77, "highest_filled_level_eV": -5.42, "dipole_D": 1.51, "next_configuration_eV": 0.85, "starts_tried": 12}, {"distance_Å": 1.4, "screening": 0.00244, "electrons": "17 σ, 14 π, 4 δ", "spin": 3, "S²": 3.77, "highest_filled_level_eV": -5.25, "dipole_D": 1.74, "next_configuration_eV": 0.6, "starts_tried": 11}, {"distance_Å": 1.5, "screening": 0.00145, "electrons": "17 σ, 14 π, 4 δ", "spin": 3, "S²": 3.77, "highest_filled_level_eV": -5.09, "dipole_D": 1.94, "spin_in_other_methods": {"LDA": 1, "ωB97M-V": 1}, "next_configuration_eV": 0.34, "starts_tried": 13}, {"distance_Å": 1.6, "screening": 0.000789, "electrons": "17 σ, 14 π, 4 δ", "spin": 3, "S²": 3.77, "highest_filled_level_eV": -4.95, "dipole_D": 2.12, "spin_in_other_methods": {"LDA": 1, "PBE0": 1, "ωB97M-V": 1, "CCSD(T)": 1}, "next_configuration_eV": 0.09, "starts_tried": 13}, {"distance_Å": 1.8, "screening": -0.000163, "electrons": "18 σ, 13 π, 4 δ", "spin": 1, "S²": 0.92, "highest_filled_level_eV": -4.87, "dipole_D": 1.37, "next_configuration_eV": 0.41, "starts_tried": 12}, {"distance_Å": 2.0, "screening": -0.0006, "electrons": "18 σ, 13 π, 4 δ", "spin": 1, "S²": 0.89, "highest_filled_level_eV": -4.66, "dipole_D": 1.48, "next_configuration_eV": 0.87, "starts_tried": 12}]}, "convergence_with_the_basis": [{"distance_Å": 0.2, "r²SCAN_eV": {"double_zeta": 3029.9, "triple_zeta": 3018.4, "quadruple_zeta": 3017.6}, "triple_over_quadruple_in_%": 0.0}, {"distance_Å": 0.5, "r²SCAN_eV": {"double_zeta": 335.0, "triple_zeta": 331.8, "quadruple_zeta": 331.6}, "triple_over_quadruple_in_%": 0.1}, {"distance_Å": 1.0, "r²SCAN_eV": {"double_zeta": 25.56, "triple_zeta": 24.97, "quadruple_zeta": 24.91}, "triple_over_quadruple_in_%": 0.2}, {"distance_Å": 1.4, "r²SCAN_eV": {"double_zeta": 3.962, "triple_zeta": 3.769, "quadruple_zeta": 3.755}, "triple_over_quadruple_in_%": 0.4}], "against_VASP": {"about": "How close VASP's PAW files can come. These are other runs than those above: r²SCAN without spin and with Fermi smearing of 0.3 eV, for the pair and its atoms, so that both codes treat spin and occupations alike. The values are free energies. VASP had its PBE-made files, a cubic box of 11 Å and the stated cutoff. Its error is against PySCF with all electrons, and includes those of its frozen cores, its overlapping spheres, its cutoff and its box, and that of PySCF's basis. The box's reached 3.5% in tests with Cs, at 3 eV. VASP's error is given as a percentage only where the all-electron repulsion is over 3 eV. A null is a run that didn't converge or finish, as VASP's may not where its spheres overlap far.", "values": [{"distance_Å": 0.6, "all_electrons_eV": 180.6, "VASP_eV": {"B and Zn at 400 eV": 194.5, "B_h_GW and Zn_sv_GW at 900 eV": 123.8}, "error_in_%": {"B and Zn at 400 eV": 7.7, "B_h_GW and Zn_sv_GW at 900 eV": -31.4}}, {"distance_Å": 0.7, "all_electrons_eV": 102.8, "VASP_eV": {"B and Zn at 400 eV": 116.9, "B_h_GW and Zn_sv_GW at 900 eV": 75.41}, "error_in_%": {"B and Zn at 400 eV": 13.7, "B_h_GW and Zn_sv_GW at 900 eV": -26.7}}, {"distance_Å": 0.8, "all_electrons_eV": 62.11, "VASP_eV": {"B and Zn at 400 eV": 71.21, "B_h_GW and Zn_sv_GW at 900 eV": 50.74}, "error_in_%": {"B and Zn at 400 eV": 14.6, "B_h_GW and Zn_sv_GW at 900 eV": -18.3}}, {"distance_Å": 0.9, "all_electrons_eV": 39.38, "VASP_eV": {"B and Zn at 400 eV": 44.27, "B_h_GW and Zn_sv_GW at 900 eV": 35.56}, "error_in_%": {"B and Zn at 400 eV": 12.4, "B_h_GW and Zn_sv_GW at 900 eV": -9.7}}, {"distance_Å": 1.0, "all_electrons_eV": 25.68, "VASP_eV": {"B and Zn at 400 eV": 28.3, "B_h_GW and Zn_sv_GW at 900 eV": 24.73}, "error_in_%": {"B and Zn at 400 eV": 10.2, "B_h_GW and Zn_sv_GW at 900 eV": -3.7}}, {"distance_Å": 1.1, "all_electrons_eV": 16.86, "VASP_eV": {"B and Zn at 400 eV": 18.42, "B_h_GW and Zn_sv_GW at 900 eV": 16.72}, "error_in_%": {"B and Zn at 400 eV": 9.2, "B_h_GW and Zn_sv_GW at 900 eV": -0.8}}, {"distance_Å": 1.2, "all_electrons_eV": 10.94, "VASP_eV": {"B and Zn at 400 eV": 11.91, "B_h_GW and Zn_sv_GW at 900 eV": 10.95}, "error_in_%": {"B and Zn at 400 eV": 8.9, "B_h_GW and Zn_sv_GW at 900 eV": 0.0}}, {"distance_Å": 1.3, "all_electrons_eV": 6.898, "VASP_eV": {"B and Zn at 400 eV": 7.481, "B_h_GW and Zn_sv_GW at 900 eV": 6.901}, "error_in_%": {"B and Zn at 400 eV": 8.4, "B_h_GW and Zn_sv_GW at 900 eV": 0.0}}, {"distance_Å": 1.4, "all_electrons_eV": 4.129, "VASP_eV": {"B and Zn at 400 eV": 4.439, "B_h_GW and Zn_sv_GW at 900 eV": 4.12}, "error_in_%": {"B and Zn at 400 eV": 7.5, "B_h_GW and Zn_sv_GW at 900 eV": -0.2}}, {"distance_Å": 1.5, "all_electrons_eV": 2.252, "VASP_eV": {"B and Zn at 400 eV": 2.398, "B_h_GW and Zn_sv_GW at 900 eV": 2.242}}, {"distance_Å": 1.6, "all_electrons_eV": 1.004, "VASP_eV": {"B and Zn at 400 eV": 1.066, "B_h_GW and Zn_sv_GW at 900 eV": 0.995}}, {"distance_Å": 1.8, "all_electrons_eV": -0.303, "VASP_eV": {"B and Zn at 400 eV": -0.294, "B_h_GW and Zn_sv_GW at 900 eV": -0.309}}]}, "run_times": ["a free atom's levels in PySCF, in r²SCAN and then Hartree–Fock, to choose its frozen core, 2 runs (1 atoms): 2 to 3 s each on 16 vCPUs (AMD EPYC).", "all-electron runs of a free atom in PySCF: a search of its configurations in r²SCAN, and then LDA, PBE0, ωB97M-V, Hartree–Fock, MP2 and CCSD(T), 2 runs (1 atoms): 6 to 52 s each on 16 vCPUs (AMD EPYC).", "all-electron runs of the pair at each distance in PySCF: a search of its configurations in r²SCAN, and then LDA, PBE0, ωB97M-V, Hartree–Fock, MP2 and CCSD(T) (2 atoms): 4,737 s on 16 vCPUs (AMD EPYC).", "a search of the pair's configurations, in all-electron Hartree–Fock in PySCF (2 atoms): 225 s on 16 vCPUs (Intel Xeon).", "all-electron r²SCAN single points without spin in PySCF, of the pair and its atoms (2 atoms): 41 s on 16 vCPUs (AMD EPYC)."]}